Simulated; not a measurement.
{"material": "amorphous SiO₂/largely crystalline HfO₂ with an oxide layer of 50% Dy and 50% Pr", "family": "dipole layers between amorphous silica and largely crystalline hafnia", "design": {"dopant": "Pr", "codopant": "Dy", "share": 50}, "added_cations_1e14_per_cm2": {"Dy": 3.63, "Pr": 3.63}, "method": "Learned potentials made this structure. NEP89 quenched the two films, and PET-MAD relaxed them, and then, with every mass set to 25 u, melted the middle of the stack at 5000 K, held it at 3200 K for 4.5 ps, cooled it to 1400 K in 9 ps and then to 100 K, and relaxed it. r²SCAN in our DFT code at 500 eV (PAW, Γ point, dipole correction) then relaxed it for up to 12 steps, towards 0.12 eV/Å. Atoms tagged 0 stayed where the potentials put them, and those tagged 2 moved as one body. The undoped stacks' and crystalline oxides' values were calculated beforehand in our DFT code, with the same PAW files. A threshold shift is the vacuum step of a blank, which is the same stack with a layer of HfO₂, less this stack's. The learned potential is poor for open 4f shells, so it melted Y in place of Dy, and only the DFT relaxation tells the two apart. There Dy is trivalent, with its 4f electrons held in the core, so their levels are left out of the gap. The learned potential is poor for open 4f shells, so it melted La in place of Pr, and only the DFT relaxation tells the two apart. There Pr is trivalent, with its 4f electrons held in the core, so their levels are left out of the gap.", "check_against_measurements": "This method missed its check: for six elements, differences between mean shifts were 0.32 V off, where 0.25 was allowed and predicting no change gives 0.44. That supports a large change's direction, and not its size. The other quantities are unchecked. Measured with Dy alone, in other stacks: about −0.25 V from a 1 nm cap, of which an unknown share reached the interface (Van Elshocht et al., Journal of Vacuum Science and Technology B 27, 209, 2009). No measured shift was compared for Pr.", "limits": "There is no silicon channel, gate metal or fixed charge, and the layer was put at the interface by hand. The potentials have no explicit long-range electrostatics. PET-MAD's energies favour large dipoles more than r²SCAN's do, so it probably exaggerates differences between layers. The slab's free faces can set its gap. The melt's height is fixed by an assumed volume for each oxide, which the added thickness mostly repeats.", "note": "This is one small glass. Its step scatters from glass to glass by 0.6 to 1.2 V, depending on the layer, so only the mean of many is a prediction. A state's shares are as our DFT code divides it among the atoms, and another division would give other shares.", "caution": "Some of these results are doubtful; see the notes after them.", "zero_of_the_shifts": "The blank only adds HfO₂ to HfO₂, which should shift nothing, yet its vacuum step lies 0.26 ± 0.05 V from that of the stack with no layer, for an unknown cause. So the zero of these shifts is unsure by about that much, and those from the blank were mostly more negative than the measured ones.", "threshold_shift_of_all_cells_V": {"mean": -0.549, "standard_error": 0.068, "cells": 128, "mean_from_the_stack_with_no_layer": -0.284}, "r2SCAN": {"vacuum_step_hafnia_less_silica_eV": -0.734, "slab_gap_eV": 4.469, "highest_filled_state_shares": {"Si": 0.0, "O": 0.95, "Hf": 0.04, "Dy": 0.0, "Pr": 0.0}, "lowest_empty_state_shares": {"Si": 0.0, "O": 0.4, "Hf": 0.59, "Dy": 0.0, "Pr": 0.0}, "threshold_shift_V": -1.107, "largest_force_left_eV_per_angstrom": 0.63, "dopants": {"Dy": {"effective_coordination_number": 4.58, "oxygen_bond_angstrom": 2.199, "share_of_its_oxygens_on_Si": 0.55, "share_of_its_oxygens_on_Hf": 0.65}, "Pr": {"effective_coordination_number": 5.58, "oxygen_bond_angstrom": 2.404, "share_of_its_oxygens_on_Si": 0.52, "share_of_its_oxygens_on_Hf": 0.65}}, "Si_O_Si_bridges": 38, "oxygens_on_one_Si": 20, "O_O_bonds": 0}, "structure_from_the_learned_potentials": {"cell_angstrom": [10.5, 10.5, 30.0], "elements": "Si O O O O Si Si O O O Si O Si O O Si Si O Si Si O O O O O O O Si O O Si O O O O O O O Si O Si Si O O Si O Si O O O O Si O O O O Si O O O Si O O Si O O Si O O Si Si Si O O O O Hf O O Hf Hf O O O O O Hf O O O O O Hf O O O Hf O O O O O O Hf O O Hf Hf Hf O O O O O Hf O O Hf Hf Hf O O Hf O O Hf O O O O Hf Hf O O Hf O Hf O Hf Hf O Hf Hf O Dy O O Dy O Pr O Pr Pr Dy O Pr O O O Dy O O O O", "tags": "11111010010010001101010101001101001111001001101010010010000111100101101111211121121112111212112221221111212212122111111222222121212211222212222211111111111111111111", "positions_angstrom": [[7.959, 6.167, 12.316], [7.376, 9.436, 12.602], [0.876, 1.214, 14.83], [1.853, 3.744, 14.824], [4.307, 5.086, 18.04], [1.683, 9.349, 6.219], [9.914, 7.847, 10.517], [3.358, 4.165, 8.814], [4.925, 0.256, 5.976], [8.784, 9.01, 10.365], [9.61, 0.079, 6.403], [5.833, 0.377, 8.443], [6.733, 6.903, 14.944], [0.012, 7.313, 9.095], [5.95, 8.423, 5.647], [5.747, 9.278, 8.713], [7.874, 2.268, 10.312], [2.07, 3.063, 12.053], [7.364, 8.308, 6.491], [9.415, 3.676, 12.588], [2.105, 6.207, 8.062], [8.108, 4.602, 12.71], [8.967, 1.576, 6.225], [0.067, 0.25, 12.464], [4.511, 8.769, 7.767], [6.039, 9.103, 10.299], [7.072, 8.589, 8.074], [4.584, 9.181, 6.173], [6.634, 3.291, 10.431], [7.474, 0.784, 10.806], [1.116, 0.447, 8.524], [6.435, 8.506, 15.182], [8.209, 4.13, 6.915], [3.106, 8.949, 5.495], [0.421, 9.209, 14.608], [2.46, 5.71, 12.855], [4.54, 4.079, 12.887], [4.98, 0.376, 13.427], [8.014, 2.541, 7.147], [8.266, 6.064, 8.815], [10.322, 0.103, 14.062], [0.682, 6.831, 7.69], [0.907, 7.991, 6.612], [1.206, 10.491, 10.05], [7.439, 9.68, 11.028], [1.533, 2.036, 8.509], [0.561, 2.857, 15.042], [8.243, 2.182, 8.719], [1.535, 5.161, 10.448], [2.145, 10.183, 7.53], [6.48, 2.259, 6.739], [1.186, 9.993, 11.562], [10.131, 0.107, 7.96], [10.202, 5.732, 7.034], [6.623, 6.292, 11.418], [7.892, 6.78, 6.322], [8.597, 5.654, 7.266], [3.987, 2.076, 7.549], [8.492, 9.428, 6.083], [9.248, 6.747, 11.517], [1.646, 4.581, 11.974], [3.987, 6.205, 10.07], [9.145, 2.735, 11.287], [5.31, 1.259, 7.18], [0.48, 10.253, 5.524], [3.697, 1.913, 10.053], [3.064, 2.584, 8.747], [0.697, 8.419, 11.45], [4.308, 8.344, 12.739], [2.675, 5.5, 9.382], [3.785, 9.707, 13.316], [9.025, 6.529, 16.991], [6.148, 2.332, 19.077], [0.073, 0.056, 17.081], [1.799, 9.212, 22.691], [1.504, 5.494, 18.445], [8.718, 1.261, 20.315], [5.43, 6.06, 14.53], [8.798, 9.212, 22.689], [0.013, 3.981, 18.449], [6.806, 10.262, 14.356], [3.55, 8.886, 24.503], [3.279, 0.481, 17.305], [1.662, 10.178, 19.205], [7.297, 7.545, 19.599], [1.795, 1.24, 22.489], [1.687, 6.265, 20.381], [10.46, 5.119, 20.742], [5.334, 10.139, 19.0], [5.298, 3.961, 22.689], [10.396, 0.264, 20.769], [8.799, 3.964, 22.693], [3.076, 6.572, 17.489], [10.446, 3.039, 16.566], [3.548, 1.194, 24.444], [0.047, 6.446, 24.454], [3.55, 10.325, 22.973], [8.648, 10.417, 18.78], [7.049, 6.444, 24.449], [1.8, 3.964, 22.688], [3.613, 2.209, 19.827], [7.103, 0.288, 20.928], [3.567, 10.376, 20.851], [5.299, 1.111, 20.354], [0.051, 3.634, 24.503], [1.033, 2.756, 19.52], [5.298, 7.74, 24.079], [0.048, 10.327, 22.974], [3.504, 9.402, 18.763], [7.047, 3.635, 24.505], [7.872, 6.889, 13.771], [0.048, 8.888, 24.502], [8.796, 1.241, 22.493], [4.566, 3.179, 15.746], [3.803, 4.534, 14.691], [7.472, 6.502, 16.371], [8.985, 2.628, 18.844], [1.882, 10.149, 16.199], [8.744, 6.416, 20.326], [8.798, 7.741, 24.08], [8.8, 6.492, 22.495], [3.55, 6.444, 24.451], [5.298, 2.489, 24.079], [5.296, 1.24, 22.493], [0.048, 1.194, 24.446], [1.934, 1.26, 20.398], [7.047, 8.886, 24.504], [6.93, 0.436, 16.26], [5.296, 6.488, 22.496], [10.087, 6.009, 15.922], [8.798, 2.489, 24.079], [1.798, 7.742, 24.083], [9.06, 5.564, 18.347], [7.239, 5.172, 20.87], [0.049, 5.079, 22.98], [5.299, 9.211, 22.687], [3.549, 5.078, 22.978], [7.049, 1.193, 24.45], [10.394, 9.301, 18.757], [7.049, 5.076, 22.977], [1.797, 6.492, 22.498], [1.799, 2.489, 24.075], [7.05, 10.327, 22.976], [3.548, 3.635, 24.503], [4.561, 6.363, 12.242], [4.613, 7.927, 17.697], [10.499, 7.694, 20.036], [3.992, 2.146, 12.062], [3.022, 7.557, 19.603], [6.811, 8.92, 17.718], [3.089, 9.534, 14.735], [5.316, 6.118, 19.986], [6.223, 5.207, 9.388], [4.451, 2.828, 17.847], [2.807, 6.193, 15.58], [0.917, 6.888, 14.346], [1.918, 8.457, 17.294], [2.659, 10.34, 12.232], [8.811, 0.416, 14.532], [8.827, 1.306, 16.953], [0.125, 4.764, 12.52], [9.26, 8.06, 17.477], [3.348, 5.23, 20.902], [9.775, 2.962, 14.009]]}, "structure_after_r2SCAN": {"cell_angstrom": [10.5, 10.5, 30.0], "elements": "Si O O O O Si Si O O O Si O Si O O Si Si O Si Si O O O O O O O Si O O Si O O O O O O O Si O Si Si O O Si O Si O O O O Si O O O O Si O O O Si O O Si O O Si O O Si Si Si O O O O Hf O O Hf Hf O O O O O Hf O O O O O Hf O O O Hf O O O O O O Hf O O Hf Hf Hf O O O O O Hf O O Hf Hf Hf O O Hf O O Hf O O O O Hf Hf O O Hf O Hf O Hf Hf O Hf Hf O Dy O O Dy O Pr O Pr Pr Dy O Pr O O O Dy O O O O", "tags": "11111010010010001101010101001101001111001001101010010010000111100101101111211121121112111212112221221111212212122111111222222121212211222212222211111111111111111111", "positions_angstrom": [[7.772, 6.07, 12.289], [7.15, 9.405, 12.593], [0.446, 0.904, 14.816], [1.746, 3.231, 14.818], [3.925, 4.914, 18.26], [1.683, 9.349, 6.219], [9.751, 7.746, 10.481], [3.358, 4.165, 8.814], [4.925, 0.256, 5.976], [8.658, 8.949, 10.366], [9.61, 0.079, 6.403], [5.833, 0.377, 8.443], [6.42, 6.723, 14.875], [0.012, 7.313, 9.095], [5.95, 8.423, 5.647], [5.747, 9.278, 8.713], [7.794, 2.251, 10.284], [1.743, 2.947, 11.92], [7.364, 8.308, 6.491], [9.275, 3.626, 12.575], [2.105, 6.207, 8.062], [7.951, 4.522, 12.737], [8.967, 1.576, 6.225], [-0.289, 0.132, 12.384], [4.511, 8.769, 7.767], [5.957, 9.079, 10.291], [7.072, 8.589, 8.074], [4.584, 9.181, 6.173], [6.578, 3.295, 10.332], [7.41, 0.761, 10.784], [1.116, 0.447, 8.524], [6.03, 8.3, 15.133], [8.209, 4.13, 6.915], [3.106, 8.949, 5.495], [-0.197, 8.967, 14.476], [2.305, 5.512, 12.891], [4.28, 3.734, 12.956], [4.505, 0.083, 13.587], [8.014, 2.541, 7.147], [8.266, 6.064, 8.815], [9.839, -0.082, 13.956], [0.682, 6.831, 7.69], [0.907, 7.991, 6.612], [1.102, 10.457, 10.05], [7.335, 9.664, 11.032], [1.533, 2.036, 8.509], [0.322, 2.572, 15.042], [8.243, 2.182, 8.719], [1.499, 5.158, 10.422], [2.145, 10.183, 7.53], [6.48, 2.259, 6.739], [0.893, 9.903, 11.532], [10.131, 0.107, 7.96], [10.202, 5.732, 7.034], [6.444, 6.164, 11.387], [7.892, 6.78, 6.322], [8.597, 5.654, 7.266], [3.987, 2.076, 7.549], [8.492, 9.428, 6.083], [9.049, 6.659, 11.477], [1.458, 4.499, 11.921], [3.968, 6.191, 10.066], [9.053, 2.724, 11.25], [5.31, 1.259, 7.18], [0.48, 10.253, 5.524], [3.652, 1.889, 10.064], [3.064, 2.584, 8.747], [0.506, 8.318, 11.44], [4.018, 8.139, 12.628], [2.675, 5.5, 9.382], [3.369, 9.392, 13.313], [8.635, 6.368, 16.939], [5.956, 2.03, 19.544], [-0.463, -0.298, 17.091], [1.105, 8.896, 22.624], [1.004, 5.206, 18.406], [7.837, 1.09, 20.178], [5.147, 5.84, 14.458], [8.104, 8.896, 22.623], [-0.497, 3.722, 18.432], [6.387, 10.077, 14.338], [2.855, 8.57, 24.437], [2.725, -0.026, 17.075], [1.066, 9.86, 19.106], [6.766, 7.377, 19.559], [1.101, 0.924, 22.423], [1.058, 6.017, 20.328], [9.823, 4.827, 20.644], [4.748, 9.906, 18.867], [4.604, 3.645, 22.623], [9.682, 0.041, 20.614], [8.105, 3.648, 22.626], [2.573, 6.246, 17.505], [10.154, 2.801, 16.529], [2.854, 0.878, 24.377], [-0.647, 6.13, 24.388], [2.856, 10.009, 22.906], [7.945, 10.257, 18.667], [6.355, 6.128, 24.382], [1.106, 3.648, 22.622], [3.085, 1.767, 19.525], [6.441, -0.197, 20.881], [2.914, 10.06, 20.8], [4.662, 0.694, 20.369], [-0.643, 3.318, 24.436], [0.509, 2.524, 19.544], [4.604, 7.424, 24.013], [-0.647, 10.011, 22.908], [2.933, 9.136, 18.596], [6.353, 3.319, 24.438], [7.559, 6.814, 13.714], [-0.646, 8.572, 24.436], [8.102, 0.925, 22.426], [4.463, 3.083, 15.991], [3.581, 4.223, 14.749], [7.095, 6.277, 16.293], [8.47, 2.393, 18.683], [1.253, 9.723, 16.097], [8.107, 6.116, 20.244], [8.104, 7.425, 24.014], [8.105, 6.176, 22.429], [2.856, 6.128, 24.385], [4.604, 2.173, 24.012], [4.602, 0.924, 22.427], [-0.646, 0.878, 24.379], [1.299, 0.942, 20.304], [6.352, 8.57, 24.437], [6.497, 0.219, 16.228], [4.602, 6.172, 22.429], [9.75, 5.95, 15.88], [8.104, 2.173, 24.012], [1.103, 7.426, 24.017], [8.594, 5.35, 18.256], [6.531, 4.962, 20.779], [-0.645, 4.763, 22.914], [4.605, 8.895, 22.621], [2.855, 4.762, 22.912], [6.355, 0.877, 24.384], [9.692, 9.141, 18.898], [6.355, 4.76, 22.911], [1.103, 6.176, 22.432], [1.104, 2.173, 24.009], [6.356, 10.011, 22.91], [2.854, 3.319, 24.437], [4.384, 6.127, 12.27], [4.132, 7.598, 17.782], [9.851, 7.451, 20.052], [3.567, 1.899, 12.103], [2.366, 7.329, 19.546], [6.29, 8.68, 17.629], [2.448, 8.991, 14.546], [4.67, 6.256, 20.061], [6.152, 5.209, 9.328], [4.41, 2.876, 18.097], [2.493, 5.782, 15.609], [0.736, 6.765, 14.347], [1.469, 8.007, 17.063], [2.332, 10.204, 12.272], [8.379, 0.377, 14.469], [8.426, 1.071, 16.832], [-0.043, 4.751, 12.5], [8.698, 7.883, 17.506], [2.707, 4.998, 20.86], [9.632, 2.855, 13.952]]}, "notes_on_the_results": {"known_limit": "Where our DFT code holds a lanthanide's 4f shell in the core, it uses pslibrary's PAW files with an added f projector. That projector was set by agreement with VASP, so a repeat in VASP isn't wholly independent. "}, "run_times": ["melt and quench of 2 cells with the learned potential PET-MAD, 64 runs (164 atoms): 3,172 to 6,674 s each on 4 vCPUs (AMD EPYC, Intel Xeon).", "r²SCAN relaxation in our DFT code, 128 runs (164 atoms): 151 to 1,107 s each on 16 vCPUs (AMD EPYC, Intel Xeon).", "HSE06 single point in our DFT code, 4 runs (164 atoms): 592 to 872 s each on 16 vCPUs (AMD EPYC, Intel Xeon)."]}